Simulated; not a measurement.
{"formula": "FeNiRh2", "space_group": "P4/mmm", "property": "electric field gradients and quadrupole couplings", "method": {"name": "r²SCAN", "program": "our DFT code", "known_error": "In our tests on 74 crystals, none a known magnet or with a U, 83 quadrupole couplings lay typically 10% from the measured ones, but small ones can be far off, and in four salts with nearly degenerate d orbitals Fe's Mössbauer splittings were mostly 1.6 to 3 times too large."}, "notes": ["The gradients are for atoms at rest. Vzz is the tensor's principal value of largest size. A coupling is the size of eQVzz/h, for the isotope's tabulated quadrupole moment Q (Stone, IAEA, INDC(NDS)-0833, 2021).", "The gradient at Ni is less sure than the known error says. In our repeats of gradients over 0.3 × 10²¹ V/m² that passed our other checks, our DFT code's and VASP's sizes differed by over a quarter at 17 of 48 sites of Ni and 12 of 44 of Ir, against 4% of all others.", "The gradients are those of the magnetic state, whose order, uneven filling of the orbitals or slight distortion can give a site a gradient or an asymmetry that the structure's symmetry forbids. Where it makes a site's atoms differ, the largest is given. An NQR line leaves out the hyperfine field of that order, which would split it.", "The remaining notes are on the crystal's structure and ground state.", "r²SCAN puts the magnetic metals Cr, Fe and Co too low in energy beside many of their compounds, so one that has been made can seem unstable, most of all where that element is among its competing phases.", "r²SCAN can give a metal moments that are too large, or that the real one lacks, and can choose the wrong order."], "caution": "Some of these results are doubtful; see the notes after them.", "values": {"sites": {"Fe": {"Vzz_1e21_V_per_m2": -1.72, "asymmetry": 0.0}, "Ni": {"Vzz_1e21_V_per_m2": -0.61, "asymmetry": 0.0, "Vzz_axis": "along c", "isotope": "61Ni", "quadrupole_coupling_size_MHz": 2.4, "highest_NQR_line_MHz": 1.2}, "Rh": {"Vzz_1e21_V_per_m2": -0.4, "asymmetry": 0.73}}}, "structure": {"cell": {"a": 3.776, "c": 3.585}, "sites": [["Fe", "1a", 0, 0, 0], ["Ni", "1c", 0.5, 0.5, 0], ["Rh", "2e", 0, 0.5, 0.5]], "relaxed_in": "r²SCAN", "starting_structure": "a calculated one from the Alexandria database"}, "ground_state": {"method": "r²SCAN", "program": "our DFT code", "energy_above_hull_meV_per_atom": 36, "magnetic_order": "ferromagnetic"}, "notes_on_the_results": {"notes": ["By Löwdin's projections, Ni's d orbitals hold 8.74 electrons, and dxy + dx²−y² − (dxz + dyz)/2 − dz² is +0.02, with z along the axis of Vzz. These counts move charge from anions to cations, so they compare only between sites with like neighbours, and to about 0.03 electron. A positive imbalance makes Vzz more positive, but uneven p orbitals, which aren't counted, often outweigh it.", "At Fe and Rh, a coarser mesh of k-points may change the gradient by up to a quarter, or by 0.04 × 10²¹ V/m² where it is small.", "The remaining notes are on the crystal's structure and ground state.", "The ground state leaves out spin–orbit coupling, which is strong on Rh, and can change or remove the moments, and with them the order and any gap."]}, "run_times": {"this_property": ["Our DFT code, r²SCAN single point with electric field gradients, 2 runs (4 atoms, spin-polarised): 45 s (7,200 k-points) and 1.9 min (19,404 k-points) on 16 vCPUs (AMD EPYC).", "Our DFT code, r²SCAN single point (4 atoms, 4,056 k-points, spin-polarised): 1.9 min on 4 vCPUs (AMD EPYC).", "Together these used 50 vCPU-minutes."]}}